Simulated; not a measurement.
{"formula": "Ba2AlNbS6", "space_group": "R-3m", "property": "band gap under pressure", "method": {"name": "r²SCAN, from cells of slightly less and more volume with the shape and atoms relaxed, at 0 K", "program": "dft", "known_error": "In our tests of r²SCAN on nine mostly stiff crystals without moments, the gap's dE/d ln V was on average 1.0 eV from the measured one and its dE/dP 7 meV per GPa, though a soft crystal's error per GPa can be many times that."}, "caution": "Some of these results are doubtful; see the notes after them.", "values": {"gap_slope_with_pressure_meV_per_GPa": -27.0, "gap_slope_with_log_volume_eV": 1.65, "least_direct_gap_slope_with_log_volume_eV": 1.65, "hydrostatic_bulk_modulus_GPa": 61.1}, "structure": {"cell": {"a": 6.845, "c": 34.126}, "sites": [["Ba", "6c", 0, 0, 0.1239], ["Ba", "6c", 0, 0, 0.2922], ["Al", "3a", 0, 0, 0], ["Al", "3b", 0, 0, 0.5], ["Nb", "6c", 0, 0, 0.414], ["S", "18h", 0.1638, 0.8362, 0.0405], ["S", "18h", 0.1635, 0.8365, 0.4583]], "relaxed_in": "r²SCAN", "starting_structure": "a calculated one from the Alexandria database"}, "ground_state": {"method": "r²SCAN", "program": "dft", "energy_above_hull_meV_per_atom": 87, "band_gap_eV": 0.38, "magnetic_order": "none"}, "notes_on_the_results": {"notes": ["With 1% less and more volume (steps of 0.01 in ln V), and the shape and atoms relaxed, the pressure changes by +0.63 and −0.60 GPa, which is a bulk modulus of 61.1 GPa. Each 1% of volume changes a by 0.35% and c by 0.29%.", "The r²SCAN gap changes by −17 meV when squeezed and by +17 meV when stretched, so dE/d ln V is 1.65 eV and dE/dP is −27.0 meV per GPa.", "The gap stays direct, so the least direct gap has nearly the same slope.", "Its elastic constants didn't settle whether the structure is mechanically stable, and these results are for it with its symmetry kept.", "The remaining notes are on the crystal's structure and ground state.", "In r²SCAN, a gap as narrow as this crystal's is often half the real one, or less."]}, "run_times": {"this_property": ["r²SCAN relaxation in a fixed cell, 5 runs (20 atoms, 108 k-points): from 6 s (1 step) to 34 s (5 steps) on 16 vCPUs, summing to 78 s.", "r²SCAN single point with band energies, 3 runs (20 atoms, bands at 26 k-points): from 9 s to 11 s (both of those: 50 k-points) on 16 vCPUs, summing to 30 s.", "Together these used 29 vCPU-minutes."]}}